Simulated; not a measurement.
{"material": "amorphous Ga₀.₆Sr₀.₄O₁.₃ on GaN", "family": "amorphous insulators on GaN and silicon carbide", "design": {"channel": "GaN", "host": "Ga", "guest": "Sr", "share": 0.4, "nitrogen": 0}, "what": "one cell of amorphous Ga₀.₆Sr₀.₄O₁.₃", "formula": "Ga30Sr20O65", "method": "Quenched from the melt with the learned potential PET-MAD, which also gave the vibrations, and relaxed with its cell in r²SCAN (our DFT code). The gap with vibrations is from one snapshot, so its difference from the gap at rest is noisy. A gap is at Γ. It passes over one filled level for every 20 anions, and up to as many empty ones that are spread over fewer than ten atoms. The optical permittivity is from r²SCAN in VASP.", "check_against_measurements": {"summary": "Barriers for holes were compared with 18 photoemission values from three groups, mostly of simple oxides on GaN. A change of insulator within one group's values was 0.63 eV off, against 1.03 eV for predicting no change, but among the metal oxides alone it was hardly better than predicting no change. Barriers for electrons failed the same check (1.6 eV off, no better than no change), and oxynitrides, the interface's own dipole and the other properties are unchecked.", "properties": {"barrier for holes": {"bar": "missed, with an error in a change of 0.63 eV, where 0.5 was allowed and predicting no change gives 1.03", "least_change_taken_as_resolved": "0.65 eV"}}, "failed": {"barrier for electrons": "an error in a change of 1.63 eV, against a bar of 0.50 and 1.60 for predicting no change"}}, "known_limit": "Against 12 measured cases on GaN and SiC, ten of this method's conduction edges were within about 0.8 eV, as often high as low. MgO's was about 3 eV too low, and that of an oxide of Al and Ti 1.5 eV too high. So a change in the barrier for electrons between insulators was no better than predicting none.", "caveats": ["By our own rule, a cell is partly crystallised if its cations' strongest Bragg peak is over half a perfect crystal's. Glassy ones have 0.15 to 0.4 of it, and some lie between.", "The hybrid's gaps of these glasses can miss those of real films by about 2 eV either way. Silica's is 9.9 eV against a measured 8.9 (Afanas'ev and Stesmans, 2000), and MgO's barriers on GaN are 2.3 eV for holes and 0.1 for electrons, against a measured 1.2 and 2.8 (Supardan and colleagues, 2019)."], "quench_ps": 13.8, "partly_crystallised": false, "density_g_cm3": 4.716, "optical_permittivity_zz": 3.199, "gap_ev": {"r2scan": 3.112, "hse06": 4.194, "dielectric_dependent_pbe0": 5.527, "dielectric_dependent_pbe0_with_vibrations": 5.295}, "cations": {"Ga": {"anions_around": 4.1, "median_bond_angstrom": 1.859}, "Sr": {"anions_around": 6.05, "median_bond_angstrom": 2.559}}, "largest_force_left_ev_angstrom": 0.056, "structure_from_learned_potential": {"lattice_angstrom": [[12.047, 0.0, 0.0], [0.0, 12.047, 0.0], [0.0, 0.0, 12.047]], "sites_fractional": [["Sr", 0.3884, 0.4967, 0.7294], ["Ga", 0.0346, 0.4224, 0.3785], ["Ga", 0.9119, 0.5825, 0.007], ["Ga", 0.1863, 0.9994, 0.341], ["Ga", 0.7071, 0.786, 0.3544], ["O", 0.6463, 0.1776, 0.3509], ["O", 0.4413, 0.4359, 0.9298], ["O", 0.8372, 0.709, 0.7323], ["Ga", 0.2855, 0.5098, 0.2382], ["Sr", 0.0856, 0.2184, 0.6724], ["O", 0.0055, 0.4757, 0.8963], ["O", 0.0848, 0.8874, 0.3596], ["Ga", 0.0857, 0.4202, 0.114], ["O", 0.5229, 0.0873, 0.9071], ["O", 0.8272, 0.2268, 0.963], ["O", 0.1128, 0.3984, 0.5086], ["O", 0.6409, 0.8299, 0.0551], ["O", 0.6319, 0.9072, 0.3031], ["O", 0.2684, 0.5914, 0.5942], ["Ga", 0.7874, 0.2603, 0.7253], ["O", 0.1492, 0.4236, 0.2581], ["Ga", 0.9796, 0.683, 0.7791], ["Ga", 0.0674, 0.8949, 0.6382], ["Ga", 0.6752, 0.1804, 0.2063], ["Sr", 0.1604, 0.6662, 0.0147], ["Sr", 0.8826, 0.885, 0.0943], ["Sr", 0.4864, 0.0429, 0.3606], ["O", 0.1402, 0.9912, 0.9612], ["O", 0.3382, 0.2071, 0.0054], ["Ga", 0.9837, 0.1586, 0.3262], ["O", 0.3123, 0.9807, 0.4285], ["Sr", 0.1538, 0.1585, 0.0781], ["Ga", 0.4658, 0.1292, 0.0406], ["O", 0.9267, 0.3, 0.7692], ["O", 0.8192, 0.4631, 0.9937], ["O", 0.0663, 0.8184, 0.1126], ["O", 0.3544, 0.5928, 0.094], ["Sr", 0.2833, 0.7478, 0.7324], ["O", 0.7273, 0.3235, 0.5903], ["Sr", 0.8094, 0.907, 0.706], ["O", 0.4905, 0.3437, 0.6405], ["Ga", 0.9087, 0.3554, 0.9153], ["O", 0.1876, 0.3932, 0.7263], ["Ga", 0.3491, 0.7262, 0.1748], ["Ga", 0.5255, 0.8944, 0.6447], ["O", 0.2042, 0.8687, 0.5855], ["O", 0.9068, 0.0625, 0.4199], ["O", 0.9467, 0.5453, 0.3768], ["O", 0.6091, 0.5599, 0.6808], ["Ga", 0.5246, 0.5782, 0.3101], ["Ga", 0.182, 0.9091, 0.089], ["O", 0.7162, 0.0554, 0.1234], ["O", 0.8257, 0.676, 0.1026], ["O", 0.6692, 0.6592, 0.2656], ["O", 0.945, 0.8564, 0.5557], ["O", 0.4508, 0.6856, 0.8626], ["Ga", 0.2946, 0.9945, 0.584], ["Sr", 0.7355, 0.1158, 0.5105], ["O", 0.8884, 0.9447, 0.901], ["O", 0.5824, 0.5541, 0.4511], ["O", 0.0147, 0.5519, 0.1225], ["O", 0.7013, 0.7529, 0.5052], ["O", 0.3071, 0.8194, 0.0604], ["O", 0.8585, 0.8163, 0.3299], ["O", 0.4298, 0.2485, 0.3501], ["Sr", 0.3197, 0.7113, 0.4432], ["Sr", 0.7253, 0.068, 0.9093], ["O", 0.4773, 0.0056, 0.1323], ["Ga", 0.8842, 0.2188, 0.1052], ["Ga", 0.146, 0.5052, 0.6179], ["Ga", 0.6256, 0.405, 0.6807], ["O", 0.0729, 0.8145, 0.774], ["O", 0.9769, 0.6927, 0.9286], ["O", 0.005, 0.3058, 0.0576], ["Sr", 0.4668, 0.8863, 0.9251], ["O", 0.4565, 0.7211, 0.2788], ["O", 0.5788, 0.4407, 0.2462], ["Ga", 0.1484, 0.4648, 0.8554], ["Sr", 0.4668, 0.1491, 0.7158], ["Ga", 0.3405, 0.3591, 0.0132], ["Sr", 0.2648, 0.2705, 0.446], ["O", 0.6813, 0.3426, 0.8081], ["O", 0.3462, 0.3813, 0.1637], ["O", 0.2756, 0.1426, 0.6122], ["Sr", 0.6438, 0.3788, 0.0016], ["O", 0.7593, 0.1123, 0.7127], ["O", 0.5574, 0.018, 0.5595], ["O", 0.2296, 0.5907, 0.845], ["O", 0.77, 0.2934, 0.1725], ["O", 0.3876, 0.9446, 0.7047], ["O", 0.9486, 0.3068, 0.3317], ["O", 0.0316, 0.5961, 0.6621], ["Ga", 0.4519, 0.5865, 0.9766], ["Ga", 0.9447, 0.9155, 0.4117], ["Ga", 0.6145, 0.9423, 0.1568], ["Sr", 0.8046, 0.4815, 0.2372], ["O", 0.223, 0.0107, 0.1928], ["O", 0.3825, 0.5119, 0.3532], ["O", 0.2265, 0.6598, 0.2506], ["O", 0.1308, 0.1418, 0.3674], ["O", 0.5455, 0.2361, 0.1256], ["O", 0.6017, 0.59, 0.0222], ["O", 0.9619, 0.1104, 0.1785], ["Ga", 0.0338, 0.9485, 0.8598], ["Ga", 0.4713, 0.3297, 0.2312], ["O", 0.1948, 0.407, 0.9987], ["O", 0.6174, 0.8694, 0.7664], ["Ga", 0.6744, 0.6891, 0.1129], ["Sr", 0.6657, 0.6804, 0.8341], ["Ga", 0.589, 0.6586, 0.5577], ["Sr", 0.0276, 0.7024, 0.2691], ["Sr", 0.8756, 0.6479, 0.542], ["Sr", 0.5747, 0.3523, 0.4485], ["O", 0.4738, 0.7561, 0.5872], ["O", 0.041, 0.0233, 0.7204]]}, "structure_after_r2scan": {"lattice_angstrom": [[12.403, 0.105, -0.095], [0.105, 11.629, 0.154], [-0.095, 0.154, 11.926]], "sites_fractional": [["Sr", 0.387, 0.5034, 0.7388], ["Ga", 0.036, 0.4194, 0.3907], ["Ga", 0.9106, 0.5552, 0.0128], ["Ga", 0.1742, 0.9953, 0.341], ["Ga", 0.7121, 0.7909, 0.3587], ["O", 0.6739, 0.221, 0.3371], ["O", 0.447, 0.4425, 0.9383], ["O", 0.8387, 0.7093, 0.7361], ["Ga", 0.2899, 0.5108, 0.2512], ["Sr", 0.087, 0.2178, 0.6482], ["O", 0.0118, 0.4342, 0.9212], ["O", 0.0822, 0.8754, 0.3607], ["Ga", 0.0995, 0.4093, 0.133], ["O", 0.5383, 0.096, 0.8945], ["O", 0.8782, 0.2253, 0.9464], ["O", 0.1203, 0.3939, 0.5176], ["O", 0.6812, 0.8261, 0.0692], ["O", 0.6437, 0.9278, 0.3073], ["O", 0.2572, 0.5974, 0.6078], ["Ga", 0.7902, 0.2658, 0.6705], ["O", 0.1582, 0.4242, 0.281], ["Ga", 0.9752, 0.6794, 0.7879], ["Ga", 0.0623, 0.8885, 0.6372], ["Ga", 0.6939, 0.1955, 0.1918], ["Sr", 0.1511, 0.6667, 0.0213], ["Sr", 0.8806, 0.9151, 0.0978], ["Sr", 0.4623, 0.0209, 0.3394], ["O", 0.126, 0.9937, 0.9551], ["O", 0.3593, 0.2104, 0.9979], ["Ga", 0.9733, 0.1544, 0.3307], ["O", 0.3015, 0.9663, 0.4249], ["Sr", 0.1785, 0.165, 0.0446], ["Ga", 0.4879, 0.1355, 0.0302], ["O", 0.9215, 0.3126, 0.7205], ["O", 0.8094, 0.4865, 0.917], ["O", 0.0546, 0.8228, 0.1147], ["O", 0.36, 0.5956, 0.1029], ["Sr", 0.2702, 0.7528, 0.7511], ["O", 0.7283, 0.3781, 0.5738], ["Sr", 0.8059, 0.9063, 0.688], ["O", 0.4998, 0.3553, 0.6557], ["Ga", 0.8921, 0.3627, 0.8627], ["O", 0.1885, 0.3811, 0.7392], ["Ga", 0.3414, 0.7338, 0.1778], ["Ga", 0.5169, 0.8973, 0.6415], ["O", 0.1996, 0.8714, 0.5939], ["O", 0.9034, 0.0525, 0.4286], ["O", 0.9455, 0.543, 0.3943], ["O", 0.6153, 0.5756, 0.6964], ["Ga", 0.5184, 0.5897, 0.3205], ["Ga", 0.1677, 0.9128, 0.0903], ["O", 0.7129, 0.0682, 0.1038], ["O", 0.8162, 0.5993, 0.1281], ["O", 0.6595, 0.6681, 0.2775], ["O", 0.9486, 0.8351, 0.5557], ["O", 0.4398, 0.6943, 0.8643], ["Ga", 0.2924, 0.9948, 0.5815], ["Sr", 0.7128, 0.0713, 0.465], ["O", 0.879, 0.951, 0.8895], ["O", 0.5822, 0.5602, 0.4606], ["O", 0.0237, 0.5409, 0.1235], ["O", 0.7043, 0.7639, 0.513], ["O", 0.2928, 0.8265, 0.0596], ["O", 0.8555, 0.8169, 0.3215], ["O", 0.4391, 0.231, 0.348], ["Sr", 0.306, 0.7229, 0.4521], ["Sr", 0.7354, 0.1016, 0.8792], ["O", 0.4903, 0.9986, 0.1172], ["Ga", 0.9051, 0.2264, 0.0973], ["Ga", 0.145, 0.501, 0.6313], ["Ga", 0.6317, 0.418, 0.6892], ["O", 0.0675, 0.8099, 0.7813], ["O", 0.9678, 0.6779, 0.9389], ["O", 0.0413, 0.2719, 0.131], ["Sr", 0.4738, 0.8945, 0.9129], ["O", 0.4454, 0.7367, 0.2866], ["O", 0.5721, 0.4491, 0.2549], ["Ga", 0.1466, 0.4508, 0.868], ["Sr", 0.4589, 0.1558, 0.7072], ["Ga", 0.35, 0.3657, 0.0237], ["Sr", 0.2624, 0.2711, 0.4194], ["O", 0.7002, 0.3203, 0.7965], ["O", 0.3488, 0.3755, 0.1778], ["O", 0.2766, 0.1486, 0.599], ["Sr", 0.6529, 0.3978, 0.9933], ["O", 0.7563, 0.1166, 0.6623], ["O", 0.5328, 0.022, 0.5449], ["O", 0.2202, 0.5836, 0.857], ["O", 0.783, 0.3107, 0.1391], ["O", 0.3843, 0.9458, 0.7084], ["O", 0.9412, 0.3064, 0.3554], ["O", 0.0238, 0.5765, 0.6817], ["Ga", 0.4526, 0.597, 0.9844], ["Ga", 0.9459, 0.9031, 0.4128], ["Ga", 0.629, 0.9462, 0.1522], ["Sr", 0.7869, 0.4482, 0.2929], ["O", 0.2127, 0.0182, 0.1922], ["O", 0.3848, 0.5137, 0.3684], ["O", 0.2238, 0.6611, 0.2513], ["O", 0.1167, 0.1363, 0.3799], ["O", 0.5567, 0.2467, 0.1191], ["O", 0.5984, 0.601, 0.0254], ["O", 0.9218, 0.0992, 0.1938], ["Ga", 0.0206, 0.9528, 0.8543], ["Ga", 0.4822, 0.3257, 0.2336], ["O", 0.2022, 0.3923, 0.0122], ["O", 0.6164, 0.8725, 0.7575], ["Ga", 0.6862, 0.6745, 0.1258], ["Sr", 0.6863, 0.6862, 0.8487], ["Ga", 0.5908, 0.6688, 0.5647], ["Sr", 0.0193, 0.6904, 0.2706], ["Sr", 0.8596, 0.6086, 0.5647], ["Sr", 0.5597, 0.3543, 0.4595], ["O", 0.47, 0.76, 0.5798], ["O", 0.0316, 0.0239, 0.7107]]}, "run_times": ["r²SCAN and HSE06 on the channel's crystal in our DFT code (4 atoms): 11 s on 16 vCPUs (Intel Xeon).", "melt, quench and vibrations of the glass with PET-MAD, 6 runs (115 atoms): 1,985 to 2,246 s each on 4 vCPUs (AMD EPYC).", "r²SCAN relaxation of the glass in our DFT code, 6 runs (115 atoms): 296 to 980 s each on 16 vCPUs (AMD EPYC, Intel Xeon).", "levels of the glass in our DFT code, once with HSE06 and twice with dielectric-dependent PBE0, 6 runs (115 atoms): 406 to 691 s each on 16 vCPUs (AMD EPYC, Intel Xeon).", "melt and quench of the insulator on the channel with PET-MAD, 10 runs (292 atoms): 521 to 1,755 s each on 16 vCPUs (AMD EPYC, Intel Xeon).", "r²SCAN relaxation of the stack in our DFT code, 10 runs (382 atoms): 406 to 912 s each on 16 vCPUs (Intel Xeon)."]}